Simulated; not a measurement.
{"formula": "C9H8OS", "space_group": "P2_12_12_1", "property": "spin–orbit splittings at the band edges", "method": {"name": "r²SCAN with spin–orbit coupling", "program": "dft", "known_error": "In our tests on 11 semiconductors with no atom heavier than tellurium, r²SCAN's split-off energies were typically 5% under the measured ones (in Carrier and Wei, arXiv:cond-mat/0403409), while its gaps are usually too narrow, and its spin splittings have had only one test against measurement (Sakano et al., arXiv:1205.3005)."}, "notes": ["The bands, and so the gap, were made self-consistent with spin–orbit coupling, with no atom moved.", "Coordinates of k are in the reciprocal axes of the conventional cell.", "The remaining notes are on the crystal's structure and ground state.", "In a crystal of molecules, the gap in r²SCAN+rVV10 was typically 35 to 45% narrower than by G₀W₀ in our tests."], "structure": {"cell": {"a": 5.624, "b": 10.84, "c": 13.028}, "sites": [["C", "4a", 0.0468, 0.2466, 0.0955], ["C", "4a", 0.0658, 0.1214, 0.0769], ["C", "4a", 0.1127, 0.5426, 0.3887], ["C", "4a", 0.1496, 0.793, 0.3502], ["C", "4a", 0.1737, 0.2881, 0.8151], ["C", "4a", 0.1679, 0.9218, 0.3326], ["C", "4a", 0.1717, 0.376, 0.5393], ["C", "4a", 0.1928, 0.4137, 0.8342], ["C", "4a", 0.1792, 0.0322, 0.3209], ["H", "4a", 0.0239, 0.2515, 0.7724], ["H", "4a", 0.0604, 0.4782, 0.806], ["H", "4a", 0.0652, 0.4405, 0.5841], ["H", "4a", 0.1843, 0.3092, 0.0693], ["H", "4a", 0.1408, 0.5983, 0.0411], ["H", "4a", 0.2195, 0.0849, 0.0368], ["H", "4a", 0.1431, 0.2824, 0.5674], ["H", "4a", 0.1908, 0.1307, 0.3129], ["O", "4a", 0.2358, 0.6844, 0.8472], ["S", "4a", 0.0747, 0.3804, 0.4077]], "relaxed_in": "r²SCAN+rVV10", "starting_structure": "a measured one from the Crystallography Open Database"}, "values": {"r²SCAN_gap_without_the_coupling_eV": 3.34, "r²SCAN_gap_with_the_coupling_eV": 3.33, "valence_top_at": "near k = (0.25, 0, 0)", "conduction_bottom_at": "near k = (0.42, 0, 0)", "valence_spin_splitting_meV": 0, "conduction_spin_splitting_meV": 0}, "ground_state": {"method": "r²SCAN+rVV10", "program": "dft", "energy_above_hull_meV_per_atom": 310, "magnetic_order": "none"}, "notes_on_the_results": {"notes": ["Without the coupling, neither edge is a threefold level that lies clear of the other bands, so no split-off energy is given.", "Spins at the valence edge: the band's two branches lie within 1 meV of each other. The edge is a valley away from the k-points at which time reversal makes them meet, so it has no linear coefficient.", "Spins at the conduction edge: the band's two branches lie within 1 meV of each other. The edge lies 0.093 Å⁻¹ from the zone-boundary point k = (0.5, 0, 0), where time reversal makes them meet, and 18 meV lower than the band there. That is more than the splitting, so the edge has been moved by something else, and no linear coefficient describes it.", "The remaining notes are on the crystal's structure and ground state.", "Its volume ends 8% smaller than in the measured structure from which it began. The calculation leaves out thermal and zero-point expansion."]}, "run_times": {"this_property": ["r²SCAN single point, 2 runs (76 atoms): 18 s (16 k-points) and 38 s (60 k-points) on 16 vCPUs (Intel Xeon).", "r²SCAN single point with band energies, 3 runs (76 atoms, 16 k-points): from 28 s (bands at 7 k-points) to 62 s (bands at 21 k-points) on 16 vCPUs (Intel Xeon), summing to 2.5 min.", "r²SCAN+SOC single point with band energies (76 atoms, 16 k-points, with a search for the band edges over many further k-points): 4.2 min on 16 vCPUs (Intel Xeon).", "Together these used 2.0 vCPU-hours."]}}